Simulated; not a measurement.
{"formula": "Be3Mn4Si3O12S", "space_group": "P-43n", "property": "relaxed structure and ground state", "method": {"name": "PBE+D3", "program": "dft", "in_general": "The crystal is relaxed with density functional theory in a plane-wave PAW code, using PBE+D3, with spin. That is PBE, a GGA functional, with the D3(BJ) correction for dispersion forces. DFT starts from a learned potential's guess (PET-MAD or PET-OMat) where that lies near the starting structure, and from the starting structure too where the guess goes far. A few collinear magnetic orders are tried wherever a moment survives, and the relaxation keeps the starting symmetry unless such an order lowers it. All this is at 0 K, for perfectly ordered crystals, without zero-point energy, spin–orbit coupling or a Hubbard U."}, "caution": "Some of these results are doubtful; see the notes after them.", "structure": {"cell": {"a": 8.241}, "sites": [["Be", "6c", 0.25, 0.5, 0], ["Mn", "8e", 0.1658, 0.1658, 0.1658], ["Si", "6d", 0.25, 0, 0.5], ["O", "24i", 0.0881, 0.3601, 0.6394], ["S", "2a", 0, 0, 0]], "relaxed_in": "PBE+D3", "starting_structure": "a calculated one from the Materials Project", "before_relaxation": {"space_group": "P-43n", "cell": {"a": 8.387}, "sites": [["Be", "6c", 0.25, 0.5, 0], ["Mn", "8e", 0.1713, 0.1713, 0.1713], ["Si", "6d", 0.25, 0, 0.5], ["O", "24i", 0.0818, 0.3583, 0.6416], ["S", "2a", 0, 0, 0]]}}, "values": {"volume_Å3_per_atom": 12.17, "density_g_per_cm3": 3.29, "formation_energy_eV_per_atom": -2.284, "band_gap_eV": 2.5, "least_direct_gap_eV": 2.53, "magnetic_order": "antiferromagnetic", "net_spin_moment_μB_per_formula_unit": 0.0, "largest_atomic_spin_moment_μB": 3.9}, "notes_on_the_results": {"notes": ["Relaxed Be₃Mn₄Si₃O₁₂S: space group P-43n, 46 atoms in the primitive cell, 12.17 Å³ per atom, 3.29 g/cm³", "Neighbours: Be has 4 O at 1.63 Å [BeO₄ tetrahedron]. Mn has 3 O at 2.05 Å and 1 S at 2.37 Å [MnO₃S tetrahedron, angles 101 to 117°]. Si has 4 O at 1.64 Å [SiO₄ tetrahedron]. O has 1 Be at 1.63 Å, 1 Si at 1.64 Å and 1 Mn at 2.05 Å. S has 4 Mn at 2.37 Å. The shortest Be–Si distance is 2.91 Å, Be–Mn 3.15 Å, Mn–Si 3.15 Å and Mn–Mn 3.87 Å.", "Formation energy: −2.284 eV per atom, from hcp Be (space group P6_3/mmc), antiferromagnetic γ-Mn (space group I4/mmm, not its usual form), Si (space group Fd-3m), O₂ molecules and orthorhombic S₈ (space group Fddd).", "D3's coefficients for Mn aren't steady in this crystal. As its lengths go from 85% to 102%, their change moves D3's energy by 64 meV per atom, by the program s-dftd3. In our tests of HSE06+D3, crystals in which it moved by over 8 meV per atom typically came out 2% larger in volume than in r²SCAN+rVV10, and others 3% smaller. So this cell and its energy may be false.", "Magnetism: antiferromagnetic, with no net moment. Spins are opposed in 2/3 of the Mn–Mn pairs at 3.87 Å and in 2/3 at 4.56 Å. The spins form alternating (100) layers, 1.4 to 2.7 Å apart. The moments within atomic spheres, whose radii are about 0.4 of each atom's shortest bond and so grow with it, are Mn ±3.90, O ±0.04 μB.", "This is the lowest state found from 22 collinear starts. On the structure relaxed from parallel spins, rougher runs with fewer k-points give the states these energies in meV per Mn, by the share of Mn–Mn pairs that are opposed: this order (2/3 at 3.94 Å, 2/3 at 4.55 Å and 2/3 at 6.15 Å), −62; 2/3 at 3.94 Å, 2/3 at 4.55 Å and 1/3 at 6.15 Å, −61; 2/3 at 3.94 Å, half at 4.55 Å and 2/3 at 6.15 Å, −61; 2/3 at 3.94 Å, half at 4.55 Å and 1/3 at 6.15 Å, −60; parallel, 0. With each relaxed and with the full k-points, this state lies 68 meV per Mn below parallel spins. The list leaves out further states, from −60 up.", "This order strains the crystal by up to 0.2%, which is averaged out in the structure above.", "Band gap (PBE+D3): 2.50 eV, indirect, from M to Γ. The least direct gap is 2.53 eV, at Γ."], "on_the_method": {"caveats": ["D3's coefficients for Mn aren't steady in this crystal. As its lengths go from 85% to 102%, their change moves D3's energy by 64 meV per atom, by the program s-dftd3. In our tests of HSE06+D3, crystals in which it moved by over 8 meV per atom typically came out 2% larger in volume than in r²SCAN+rVV10, and others 3% smaller. So this cell and its energy may be false.", "D3's coefficients change steeply with this crystal's size, which may have given it a false cell, energy, modulus or magnetic order."]}}, "run_times": {"this_calculation": ["The learned potential PET-OMat, first guess at the structure, which DFT may not use (46 atoms): 10 s on 4 vCPUs (Intel Xeon).", "PBE+D3 single point, 6 runs (46 atoms, spin-polarised): from 21 s to 33 s (both of those: 3×3×3 k-mesh, light settings) on 4 vCPUs, summing to 2.8 min.", "PBE+D3 single point, 21 runs (spin-polarised): from 7 s (92 atoms, 2×2×2 k-mesh, light settings) to 71 s (46 atoms, 5×5×5 k-mesh) on 16 vCPUs, summing to 8.8 min.", "PBE+D3 relaxation, 3 runs (46 atoms, 3×3×3 k-mesh, spin-polarised, 5 steps): 26 to 80 s each on 16 vCPUs, summing to 2.4 min.", "PBE+D3 single point with band energies, 2 runs (46 atoms, 5×5×5 k-mesh, spin-polarised): 1.7 min (bands at 27 k-points) and 2.4 min (bands at 71 k-points) on 16 vCPUs (AMD EPYC).", "s-dftd3, D3 dispersion energies at several volumes (46 atoms): 1 s on 4 vCPUs (Intel Xeon).", "Together these used 4.3 vCPU-hours."]}}